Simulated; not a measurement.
{"formula": "Cs2InV2F7", "space_group": "I4/mmm", "property": "refractive index and optical absorption", "method": {"name": "r²SCAN+U by independent particles, moved to HSE06's gap, without excitons, local fields, phonons or spin–orbit coupling", "program": "dft", "known_error": "We have no test on magnets, and in our tests on 54 other crystals with direct gaps over 1.2 eV, it missed the refractive index measured below the gap by 3% on average."}, "notes": ["In a magnet one shift for all transitions is crude, and those within an ion's own shell, which colour many such crystals, are missing.", "Spin–orbit coupling, which is left out, may change the gap and this spectrum.", "The onsets share the error of HSE06's gap. In our tests on 44 magnetic insulators of 3d metals, HSE06 missed the measured gap, mostly an edge of absorption, by 0.7 eV on average, and was usually too wide.", "The remaining notes are on the crystal's structure and ground state.", "In our tests on five chlorides and bromides, the gap in r²SCAN with a U was up to 1.5 eV too narrow. We have tested no fluoride, whose gap may be several eV too narrow.", "r²SCAN+U can choose the wrong magnetic order, or give one to a crystal that really has none."], "caution": "Some of these results are doubtful; see the notes after them.", "values": {"refractive_index_at_long_wavelengths": 1.69, "electronic_permittivity": 2.86, "refractive_index_at_589_nm": 1.72, "refractive_index_at_589_nm_by_polarisation": {"across c": 1.73, "along c": 1.72}, "birefringence_at_long_wavelengths": 0.006, "birefringence_at_589_nm": 0.01, "abbe_number": 28, "onset_of_direct_absorption_at_1_per_μm_eV": 3.91, "onset_above_band_gap_eV": 1.04, "onset_of_direct_absorption_at_10_per_μm_eV": 4.97, "direct_absorption_at_589_nm_per_μm": 0, "efficiency_of_an_ideal_solar_cell_0.5_μm_thick_by_direct_absorption_percent": 2.2}, "structure": {"cell": {"a": 4.234, "c": 23.192}, "sites": [["Cs", "4e", 0, 0, 0.1855], ["In", "2a", 0, 0, 0], ["V", "4e", 0, 0, 0.4098], ["F", "2b", 0, 0, 0.5], ["F", "4e", 0, 0, 0.32], ["F", "8g", 0, 0.5, 0.0905]], "relaxed_in": "r²SCAN+U (U = 1 eV on V)", "starting_structure": "a calculated one from the Alexandria database"}, "ground_state": {"method": "r²SCAN+U", "program": "dft", "energy_above_hull_meV_per_atom": 96, "magnetic_order": "antiferromagnetic"}, "notes_on_the_results": {"notes": ["Every transition is moved up by 0.86 eV, which makes the least direct gap 2.86 eV, as in HSE06. That is also its band gap.", "The transition across r²SCAN+U's least direct gap is forbidden or nearly so: its Kane energy 2|p|²/m is under 0.01 eV. The first transition at that point whose mean Kane energy is 1 eV or more lies 2.10 eV higher.", "Direct absorption that is under 1 per μm, but can still matter in a thick piece, begins at the least direct gap of 2.86 eV.", "Some polarisation reaches 1 per μm at 3.41 eV, but from 3.68 to 3.89 eV none does, and only at 3.91 eV do they all. By axis, it is first reached at 3.42 eV across c and 3.90 eV along c. In between, the strongest absorption falls back to 0.86 per μm, at 3.76 eV.", "Up to 10 eV, the mean ε₂, smoothed by 0.1 eV, has a peak of 3.8 at 6.4 eV.", "Sunlight (AM1.5G) offers 2.7 mA/cm² above the band gap of 2.86 eV, of which a film 500 nm thick on a mirror, with no reflection at its front, absorbs 0.9. With only the radiative loss of a perfect absorber with that gap, a film's efficiency would be 2.2%.", "A weaker band lies below the main absorption, and the onset at 1 per μm may be either's."]}, "run_times": {"this_property": ["HSE06 single point with band energies (24 atoms, 20 k-points, bands at 5 k-points, spin-polarised): 2.1 min on 16 vCPUs (Intel Xeon).", "r²SCAN+U single point with independent-particle optics (24 atoms, 100 k-points, 210 bands, k·p interpolation between the k-points, spin-polarised): 2.1 min on 16 vCPUs (Intel Xeon).", "r²SCAN+U single point with independent-particle optics (24 atoms, 100 k-points, 1 k-point for the optics, 57 empty bands, spin-polarised): 1.9 min on 16 vCPUs (Intel Xeon).", "Together these used 97 vCPU-minutes."]}}